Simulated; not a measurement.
{"formula": "Y2CoGe3", "space_group": "Pmm2", "property": "plasma frequency and Fermi velocity", "method": {"name": "r²SCAN", "program": "The DFT code and BoltzTraP2 26.3.1", "known_error": "In our tests on 28 metals, its plasma frequencies missed the measured ones by 13% in the median and were mostly too high, most of all in the magnets Fe and FeSn, at 1.7 and 2.6 times the measured."}, "notes": ["BoltzTraP2 interpolated the bands from 1056 irreducible k-points. The sums over the Fermi surface are at 300 K, without spin–orbit coupling. The plasma frequency is Drude's, unscreened. All electrons are taken to have one mean free path λ, which isn't calculated. Correlations that make electrons heavier are left out.", "These are the figures of the magnetic order that is given, and can change much with that order.", "The remaining notes are on the crystal's structure and ground state.", "r²SCAN puts the magnetic metals Cr, Fe and Co too low in energy beside many of their compounds, so one that has been made can seem unstable, most of all where that element is among its competing phases.", "r²SCAN can give a metal moments that are too large, or that the real one lacks, and can choose the wrong order."], "structure": {"cell": {"a": 4.019, "b": 4.205, "c": 7.034}, "sites": [["Y", "1a", 0, 0, 0], ["Y", "1b", 0, 0.5, 0.4946], ["Co", "1c", 0.5, 0, 0.3078], ["Ge", "1c", 0.5, 0, 0.6363], ["Ge", "1d", 0.5, 0.5, 0.1809], ["Ge", "1d", 0.5, 0.5, 0.8284]], "relaxed_in": "r²SCAN", "starting_structure": "a calculated one from the Alexandria database"}, "values": {"plasma_frequency_eV": 2.49, "rms_fermi_velocity_1e5_m_per_s": 3.99, "resistivity_times_mean_free_path_1e-16_ohm_m2": 35.1, "lowest_plasma_frequency_eV": 1.56, "highest_plasma_frequency_eV": 3.32, "resistivity_times_mean_free_path_along_best_axis_1e-16_ohm_m2": 22.2, "resistivity_times_mean_free_path_along_worst_axis_1e-16_ohm_m2": 85.3}, "ground_state": {"method": "r²SCAN", "program": "dft", "energy_above_hull_meV_per_atom": 86, "magnetic_order": "antiferromagnetic"}, "notes_on_the_results": {"notes": ["The plasma frequency is 3.32 eV along b, 2.26 along a and 1.56 along c, with a root mean square of 2.49. On their own k-mesh, these sums have 0.29 states per eV and atom at the Fermi level.", "The resistivity times λ is 22.2 × 10⁻¹⁶ Ω m² along b, 35.0 along a and 85.3 along c, with a harmonic mean of 35.1.", "The remaining notes are on the crystal's structure and ground state.", "Against the structure on which the magnetic orders were first compared, the lowest one's relaxation shifts atoms by up to 0.06 Å."]}, "run_times": {"this_property": ["r²SCAN single point with band energies, 8 runs (12 atoms, 360 k-points, spin-polarised): from 39 s (bands at 170 k-points) to 2.8 min (bands at 405 k-points) on 16 vCPUs, summing to 13 min.", "BoltzTraP2, band interpolation and Boltzmann transport, 4 runs (12 atoms, 12 bands): from 4 s (75 irreducible k-points) to 10 s (1,056 irreducible k-points) on 4 vCPUs (AMD EPYC), summing to 25 s.", "Together these used 3.5 vCPU-hours."]}}